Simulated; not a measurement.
{"formula": "C18H20N8O2Pt", "space_group": "P-1", "property": "band gap", "method": {"name": "HSE06, without phonons or spin–orbit coupling, but for the values that name the coupling", "program": "dft", "known_error": ""}, "notes": ["If this gap lies between the filled and the empty d levels of Pt, excitations within that shell can absorb light far below it.", "The change that spin–orbit coupling makes to the gap is from HSE06 made self-consistent with it.", "Coordinates of k are in the reciprocal axes of the conventional cell."], "values": {"band_gap_eV": 3.75, "gap_type": "indirect", "valence_top_at": "zone-boundary point k = (0.5, 0, 0)", "conduction_bottom_at": "Γ", "least_direct_gap_eV": 3.97, "least_direct_gap_at": "Γ", "band_gap_with_spin_orbit_eV": 3.54, "least_direct_gap_with_spin_orbit_eV": 3.76}, "structure": {"cell": {"a": 4.506, "b": 10.385, "c": 10.81, "alpha": 68.81, "beta": 79.78, "gamma": 88.81}, "sites": [["Pt", "1a", 0, 0, 0], ["C", "2i", 0.1127, 0.1784, 0.8508], ["C", "2i", 0.1679, 0.6442, 0.5406], ["C", "2i", 0.157, 0.8573, 0.5924], ["C", "2i", 0.231, 0.0534, 0.115], ["C", "2i", 0.2665, 0.7969, 0.485], ["C", "2i", 0.3048, 0.6442, 0.7497], ["C", "2i", 0.3235, 0.6144, 0.9859], ["C", "2i", 0.4064, 0.5693, 0.878], ["C", "2i", 0.4173, 0.5458, 0.1072], ["O", "2i", 0.4141, 0.1852, 0.5446], ["N", "2i", 0.1774, 0.2824, 0.7601], ["N", "2i", 0.2503, 0.5761, 0.673], ["N", "2i", 0.2696, 0.7779, 0.7148], ["N", "2i", 0.3682, 0.0819, 0.1836], ["H", "2i", 0.0762, 0.3665, 0.4523], ["H", "2i", 0.0893, 0.1458, 0.3861], ["H", "2i", 0.1687, 0.8506, 0.3953], ["H", "2i", 0.1817, 0.7018, 0.9759], ["H", "2i", 0.2416, 0.9639, 0.5611], ["H", "2i", 0.2417, 0.4699, 0.711], ["H", "2i", 0.2798, 0.5936, 0.4732], ["H", "2i", 0.373, 0.831, 0.7614], ["H", "2i", 0.3413, 0.209, 0.6237], ["H", "2i", 0.349, 0.5815, 0.1901]], "relaxed_in": "r²SCAN+rVV10", "starting_structure": "a measured one from the Crystallography Open Database"}, "ground_state": {"method": "r²SCAN+rVV10", "program": "dft", "energy_above_hull_meV_per_atom": 191, "band_gap_eV": 2.83, "band_gap_with_spin_orbit_eV": 2.64, "magnetic_order": "none"}, "run_times": {"this_property": ["HSE06 single point with band energies, 2 runs (49 atoms): 28 s (12 k-points, bands at 1 k-point) and 59 s (20 k-points, bands at 6 k-points) on 16 vCPUs (Intel Xeon).", "HSE06+SOC single point with band energies (49 atoms, 12 k-points, bands at 1 k-point): 1.9 min on 32 vCPUs (Intel Xeon).", "Together these used 85 vCPU-minutes."]}}